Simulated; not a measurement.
{"formula": "KLiNd2Mo4O16", "space_group": "C2/c", "property": "band gap under pressure", "method": {"name": "r²SCAN, from cells of slightly less and more volume with the shape and atoms relaxed, at 0 K", "program": "our DFT code", "known_error": "In our tests of r²SCAN on nine mostly stiff crystals without moments, the gap's dE/d ln V was on average 1.0 eV from the measured one and its dE/dP 7 meV per GPa, though a soft crystal's error per GPa can be many times that; none of those tests used our PAW files with 4f in the core."}, "notes": ["With 4f held in the core, the band edges are those of the other electrons, and the real crystal may have a 4f level between them.", "The remaining notes are on the crystal's structure and ground state.", "Nd is calculated as trivalent, with its 4f electrons held in the core, so their moment and levels are left out. Its PAW file is pslibrary's, regenerated with an added f projector that was set by agreement with VASP.", "The gap in r²SCAN is usually too narrow, but the 4f levels that are left out, above all Pr's and Tb's, can really lie inside a wide gap, and make the real one narrower still."], "caution": "Some of these results are doubtful; see the notes after them.", "values": {"gap_slope_with_pressure_meV_per_GPa": -45.2, "gap_slope_with_log_volume_eV": 2.08, "least_direct_gap_slope_with_log_volume_eV": 1.43, "hydrostatic_bulk_modulus_GPa": 46.0}, "structure": {"cell": {"a": 5.319, "b": 12.883, "c": 19.481, "beta": 92.83}, "sites": [["K", "4e", 0, 0.0334, 0.25], ["Li", "4e", 0, 0.3129, 0.25], ["Nd", "8f", 0.0007, 0.1466, 0.4659], ["Mo", "8f", 0.0087, 0.2545, 0.6514], ["Mo", "8f", 0.0136, 0.4382, 0.0939], ["O", "8f", 0.1104, 0.4072, 0.3283], ["O", "8f", 0.1303, 0.1383, 0.8257], ["O", "8f", 0.1509, 0.3334, 0.0446], ["O", "8f", 0.1661, 0.2389, 0.57], ["O", "8f", 0.223, 0.4566, 0.6039], ["O", "8f", 0.2311, 0.2921, 0.7153], ["O", "8f", 0.2386, 0.3465, 0.8638], ["O", "8f", 0.246, 0.0193, 0.5396]], "relaxed_in": "r²SCAN", "starting_structure": "a calculated one from the Materials Project"}, "ground_state": {"method": "r²SCAN", "program": "our DFT code", "energy_above_hull_meV_per_atom": 0, "band_gap_eV": 3.71, "magnetic_order_without_4f_moments": "none"}, "notes_on_the_results": {"notes": ["With 2% less and more volume (steps of 0.02 in ln V), and the shape and atoms relaxed, the pressure changes by +1.00 and −0.84 GPa, which is a bulk modulus of 46.0 GPa. Each 1% of volume changes a by 0.38%, b by 0.19% and c by 0.46%, and the angles too.", "The r²SCAN gap changes by −42 meV when squeezed and by +41 meV when stretched, so dE/d ln V is 2.08 eV and dE/dP is −45.2 meV per GPa.", "The least direct gap changes by −26 meV when squeezed and by +31 meV when stretched, so its dE/d ln V is 1.43 eV and its dE/dP is −31.0 meV per GPa.", "Its elastic constants didn't settle whether the structure is mechanically stable, and these results are for it with its symmetry kept."]}, "run_times": {"this_property": ["Our DFT code, r²SCAN relaxation in a fixed cell, 7 runs (48 atoms, 75 k-points): from 43 s (4 steps) to 4.2 min (7 steps) on 16 vCPUs, summing to 13 min.", "Our DFT code, r²SCAN single point with band energies, 3 runs (48 atoms, bands at 32 k-points): from 18 s to 42 s (both of those: 24 k-points) on 16 vCPUs, summing to 79 s.", "Together these used 3.7 vCPU-hours."]}}